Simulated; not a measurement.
{"formula": "C3H5CdNO2S", "space_group": "P2_12_12_1", "property": "electric field gradients and quadrupole couplings", "method": {"name": "r²SCAN+rVV10", "program": "dft", "known_error": "In our tests on 74 crystals, 83 quadrupole couplings of various elements lay typically 10% from the measured ones, and within 25% four times in five, though small ones can be far off."}, "notes": ["The gradients are for atoms at rest. Vzz is the tensor's principal value of largest size. A coupling is the size of eQVzz/h, for the isotope's tabulated quadrupole moment Q (Stone, IAEA, INDC(NDS)-0833, 2021). A site's number counts its element's sites in the structure's order.", "Our tests had no ²H, and no ¹⁴N in a molecule. Where water or a CH₃, NH₃ or NH₄ group turns, a measured coupling is an average, and can be far smaller.", "The remaining notes are on the crystal's structure and ground state.", "The gap in r²SCAN+rVV10 is typically 20 to 30% too narrow, by our tests."], "caution": "Some of these results are doubtful; see the notes after them.", "values": {"sites": {"N": {"Vzz_1e21_V_per_m2": -6.83, "asymmetry": 0.35, "Vzz_axis": "at 65° to the line to its nearest atom, an H", "isotope": "14N", "quadrupole_coupling_size_MHz": 3.38, "highest_NQR_line_MHz": 2.83}, "H1": {"Vzz_1e21_V_per_m2": 2.76, "asymmetry": 0.02, "isotope": "2H", "quadrupole_coupling_size_MHz": 0.191, "highest_NQR_line_MHz": 0.144}, "H2": {"Vzz_1e21_V_per_m2": 3.53, "asymmetry": 0.11, "isotope": "2H", "quadrupole_coupling_size_MHz": 0.244, "highest_NQR_line_MHz": 0.189}, "H3": {"Vzz_1e21_V_per_m2": 2.63, "asymmetry": 0.01, "isotope": "2H", "quadrupole_coupling_size_MHz": 0.182, "highest_NQR_line_MHz": 0.137}, "H4": {"Vzz_1e21_V_per_m2": 2.62, "asymmetry": 0.03, "isotope": "2H", "quadrupole_coupling_size_MHz": 0.181, "highest_NQR_line_MHz": 0.137}, "H5": {"Vzz_1e21_V_per_m2": 3.36, "asymmetry": 0.11, "isotope": "2H", "quadrupole_coupling_size_MHz": 0.232, "highest_NQR_line_MHz": 0.181}, "Cd": {"Vzz_1e21_V_per_m2": -7.0, "asymmetry": 0.97}, "C1": {"Vzz_1e21_V_per_m2": 3.94, "asymmetry": 0.38}, "C2": {"Vzz_1e21_V_per_m2": 2.02, "asymmetry": 0.25}, "C3": {"Vzz_1e21_V_per_m2": 2.6, "asymmetry": 0.56}, "O1": {"Vzz_1e21_V_per_m2": -12.4, "asymmetry": 0.43, "isotope": "17O", "quadrupole_coupling_size_MHz": 7.7, "highest_NQR_line_MHz": 2.23}, "O2": {"Vzz_1e21_V_per_m2": -10.8, "asymmetry": 0.92, "isotope": "17O", "quadrupole_coupling_size_MHz": 6.68, "highest_NQR_line_MHz": 1.79}, "S": {"Vzz_1e21_V_per_m2": 17.2, "asymmetry": 0.15, "isotope": "33S", "quadrupole_coupling_size_MHz": 28.8, "highest_NQR_line_MHz": 14.5}}}, "structure": {"cell": {"a": 5.583, "b": 9.466, "c": 9.488}, "sites": [["N", "4a", 0.0506, 0.007, 0.4244], ["H", "4a", 0.0048, 0.3983, 0.4532], ["H", "4a", 0.0158, 0.4659, 0.1667], ["H", "4a", 0.0678, 0.4905, 0.6116], ["H", "4a", 0.1466, 0.6979, 0.0739], ["H", "4a", 0.1955, 0.065, 0.3944], ["Cd", "4a", 0.1472, 0.8374, 0.5919], ["C", "4a", 0.0476, 0.6429, 0.8623], ["C", "4a", 0.1251, 0.6011, 0.0115], ["C", "4a", 0.1302, 0.4696, 0.5048], ["O", "4a", 0.1128, 0.0737, 0.6987], ["O", "4a", 0.1647, 0.745, 0.8099], ["S", "4a", 0.1305, 0.6351, 0.4042]], "relaxed_in": "r²SCAN+rVV10", "starting_structure": "a measured one from the Crystallography Open Database"}, "ground_state": {"method": "r²SCAN+rVV10", "program": "dft", "energy_above_hull_meV_per_atom": 152, "magnetic_order": "none"}, "notes_on_the_results": {"notes": ["By Löwdin's projections, N's p orbital along the axis of Vzz holds 1.70 electrons, and the two across it 1.27 each on average. These counts move charge from anions to cations, so they compare only between sites with like neighbours, and to about 0.03 electron. In our tests such counts followed large changes of a gradient, but not always those of about 10%.", "Where the asymmetry is near 1, Vzz's sign and axis say little."]}, "run_times": {"this_property": ["r²SCAN+rVV10 single point with electric field gradients (52 atoms, 72 k-points): 23 s on 16 vCPUs (AMD EPYC).", "r²SCAN+rVV10 single point (52 atoms, 72 k-points): 32 s on 16 vCPUs (AMD EPYC).", "Together these used 15 vCPU-minutes."]}}